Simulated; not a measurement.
{"formula": "Sc8Ti", "space_group": "I4/mmm", "property": "orbital make-up of the electronic states", "method": {"name": "r²SCAN, with Löwdin's projections of the states", "program": "our DFT code", "known_error": "In our tests on 61 crystals, our DFT code and VASP agreed within 0.05 eV on a centre and 1 point on a share nine times in ten, but another choice of orbitals often changes a share by 10 to 60% of itself, and typically moves a centre by 0.1 eV, or by 0.3 for an early metal's d and 0.7 for a metal's p."}, "notes": ["Our DFT code projects the states on free atoms' orbitals, made orthogonal by Löwdin's method, and our own script averages over energy, so counts and shares are approximate.", "A shell's centre is the mean energy of the middle 80% of its filled states, over all its element's atoms, and its marks are the means around their 10% and 90% points. Its count includes its share of the bonds, so a formally empty shell has one too.", "Energies are from the Fermi level, and states are counted down to −17 eV. A shell may have gaps between its marks, so its centre is a mean and needn't be a level. Weight in a distant band can pull a mark far out, and the centre too.", "Densities of states are of both spins, and are converged to about 5%, except beside narrow peaks and in dips. Those at the Fermi level are averaged over about 0.1 eV, so beside a steep edge they take in its tail.", "The rest of the states lies in shells that aren't named, such as most elements' outer s, or in no orbital, as between the atoms. Most metals' empty p shells aren't projected on, so their neighbours' counts and shares take in part of that weight.", "The d shell of Sc is wide enough to take in part of the neighbours' states, so its weight in the filled states and at the Fermi level can be too high.", "The remaining notes are on the crystal's structure and ground state.", "r²SCAN can give a metal moments that are too large, or that the real one lacks, and can choose the wrong order."], "structure": {"cell": {"a": 9.683, "c": 4.664}, "sites": [["Sc", "8h", 0.337, 0.337, 0], ["Sc", "8i", 0.3318, 0, 0], ["Ti", "2a", 0, 0, 0]], "relaxed_in": "r²SCAN", "starting_structure": "a calculated one from the Alexandria database"}, "values": {"filled_shells": {"Sc 3d": {"electrons_per_atom": 1.9, "centre_eV": -0.87, "lower_mark_eV": -2.0, "upper_mark_eV": -0.2}, "Ti 3d": {"electrons_per_atom": 2.8, "centre_eV": -0.89, "lower_mark_eV": -1.8, "upper_mark_eV": -0.3}}, "states_at_the_fermi_level_per_eV_per_atom": 1.05, "mean_states_per_eV_per_atom_in_ranges_from_the_fermi_level": {"−1.5 to 0 eV": 1.26, "−0.3 to 0 eV": 1.41, "0 to 0.3 eV": 1.18, "0 to 1.5 eV": 1.57}, "shares_at_the_fermi_level_percent": {"Sc 3d": 75, "Ti 3d": 7, "the rest": 18}, "states_at_the_fermi_level_per_eV_per_atom_of_its_element": {"Sc 3d": 0.89, "Ti 3d": 0.67}}, "ground_state": {"method": "r²SCAN", "program": "our DFT code", "energy_above_hull_meV_per_atom": 104, "magnetic_order": "ferrimagnetic"}, "notes_on_the_results": {"notes": ["Within 1.5 eV of the Fermi level the density of states, per eV and atom and averaged over about 0.1 eV, is highest (1.98) at +0.95 eV. Within 1.5 eV of the Fermi level it is lowest (0.92) at −1.45 eV."]}, "run_times": {"this_property": ["Our DFT code, r²SCAN single point with density of states (9 atoms, 9×9×9 k-mesh, 16×16×16 k-mesh for the density of states, spin-polarised): 89 s on 16 vCPUs (AMD EPYC)."]}}